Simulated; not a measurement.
{"formula": "Dy2O3", "space_group": "Ia-3", "property": "relaxed structure and ground state", "method": {"name": "PBEsol", "program": "our DFT code", "in_general": "The crystal is relaxed with density functional theory in our DFT code, a plane-wave PAW code, using PBEsol, a GGA functional, with spin. DFT starts from a learned potential's guess (PET-MAD or PET-OMat) where that lies near the starting structure, and from the starting structure too where the guess goes far. A few collinear magnetic orders are tried wherever a moment survives, and the relaxation keeps the starting symmetry unless such an order lowers it. All this is at 0 K, for perfectly ordered crystals, without zero-point energy, spin–orbit coupling, a Hubbard U or long-range dispersion forces.", "caveats": ["Holding 4f in the core can leave false steps in formation energy against La and Lu, which keep it in the valence. We haven't measured them in PBEsol. A frozen 4f shell overstates the lanthanides' contraction. In our r²SCAN tests against measured cells, insulators' volumes were typically 2% too large with Pr or Nd and 1 to 2% too small with Dy to Tm, against 0.5% too large with Y, La or Lu.", "Our PAW files hold the 4f electrons of Dy in the core, as those of a trivalent ion, so its 4f moments and levels are left out unless a method treats that shell by name."]}, "notes": ["Dy is calculated as trivalent, with its 4f electrons held in the core, so their moment and levels are left out. Its PAW file is pslibrary's, regenerated by Quantum ESPRESSO 7.5's atomic code with an added f projector that was set by agreement with VASP.", "Holding 4f in the core can leave false steps in formation energy against La and Lu, which keep it in the valence. We haven't measured them in PBEsol. A frozen 4f shell overstates the lanthanides' contraction. In our r²SCAN tests against measured cells, insulators' volumes were typically 2% too large with Pr or Nd and 1 to 2% too small with Dy to Tm, against 0.5% too large with Y, La or Lu."], "structure": {"cell": {"a": 10.546}, "sites": [["Dy", "8a", 0, 0, 0], ["Dy", "24d", 0.2827, 0, 0.25], ["O", "48e", 0.0988, 0.1409, 0.6295]], "relaxed_in": "PBEsol", "starting_structure": "a calculated one from the Materials Project", "before_relaxation": {"space_group": "Ia-3", "cell": {"a": 10.665}, "sites": [["Dy", "8a", 0, 0, 0], ["Dy", "24d", 0.2821, 0, 0.25], ["O", "48e", 0.0989, 0.1411, 0.6293]]}}, "values": {"volume_Å3_per_atom": 14.66, "density_g_per_cm3": 8.45, "formation_energy_eV_per_atom": -3.658, "band_gap_eV": 3.92, "least_direct_gap_eV": 3.95, "magnetic_order_without_4f_moments": "none"}, "notes_on_the_results": {"notes": ["Relaxed Dy₂O₃: space group Ia-3, 40 atoms in the primitive cell, 14.66 Å³ per atom, 8.45 g/cm³", "Neighbours: Dy1 has 6 O at 2.27 Å [DyO₆ octahedron, angles 79 to 101°]. Dy2 has 6 O (2 at 2.24, 2 at 2.25 and 2 at 2.32 Å). O has 4 Dy at 2.24 to 2.32 Å. The shortest Dy–Dy distance is 3.49 Å.", "Formation energy: −3.658 eV per atom, from hcp Dy (space group P6_3/mmc) and O₂ molecules.", "Magnetism: no moments survive from a start with parallel spins. Dy's 4f moment is left out, since its 4f electrons are held in the core.", "Band gap (PBEsol): 3.92 eV, indirect, from a point near k = (0.4, 0, 0) to Γ. At their nearest, the two edges' k-points lie 0.24 Å⁻¹ apart. The least direct gap is 3.95 eV, at Γ. Here k is in the reciprocal axes of the conventional cell."]}, "run_times": {"this_calculation": ["The learned potential PET-OMat, first guess at the structure, which DFT may not use (40 atoms): 10 s on 4 vCPUs (Intel Xeon).", "Our DFT code, PBEsol single point, 2 runs (40 atoms): 17 s (4×4×4 k-mesh) and 23 s (3×3×3 k-mesh, spin-polarised) on 4 vCPUs (AMD EPYC).", "Our DFT code, PBEsol relaxation (40 atoms, 3×3×3 k-mesh, 5 steps): 41 s on 16 vCPUs (AMD EPYC).", "Our DFT code, PBEsol single point with band energies (40 atoms, 3×3×3 k-mesh, bands at 26 k-points): 17 s on 16 vCPUs (AMD EPYC).", "Our DFT code, PBEsol single point with band energies (40 atoms, 3×3×3 k-mesh, bands at 12 k-points): 21 s on 4 vCPUs (AMD EPYC).", "Together these used 20 vCPU-minutes."]}}